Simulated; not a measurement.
{"material": "Al(111) on TaB(111) (CrB structure)", "family": "metal films on borides", "design": {"metal": "Al(111)", "substrate": "TaB(111)"}, "interface": "Al(111) on TaB(111) (CrB structure)", "metal_structure": "fcc", "model": "A clean film on a clean face, at 0 K. It is strained to a common cell with at least six of its atoms to a layer, and never to a smaller one or a multiple of that, even where the two lattices match, so it usually meets the face at many different sites. The work of adhesion is the work to part them, or twice the metal's surface energy if that is less. The contact angle follows from it by the Young–Dupré equation.", "method": "r²SCAN+rVV10 with PAW at 450 eV, in the DFT code. The learned potential PET-MAD searched for the face's reconstruction and the film's placing, and DFT relaxed the lowest that it found, with the ceramic's lower half held and the film's outer layers rigid. There is no dipole correction. Each material's crystal and surface energy, and an insulator's band edges, were calculated once beforehand, and aren't among this design's timed runs.", "check_against_measurements": {"summary": "The work of adhesion was compared with published wetting, mostly read at second hand (Samsonov 1973, Passerone 2006 and 2007, and others). Nearly all is of liquid drops, whose works were divided by 0.78, the median ratio of the liquids' measured tensions to the calculated surface energies. On 18 pairs, changes were 1.21 J/m² off, against 1.36 for predicting none. All 18 were calculated to wet fully, though 13 were measured at over 90°, perhaps on oxidised faces. Each value is then twice the metal's surface energy, whatever the substrate. With one disputed pair, Cu on TiB₂, the method is no better than predicting no change. The height is unchecked. Those pairs are all on TiB₂, ZrB₂ and HfB₂, so the other borides are unchecked, as are films of Sb, Bi and compounds.", "properties": {"work of adhesion": {"bar": "missed, with an error in a change of 1.21 J/m² where at most 0.45 was allowed, and 55% of signs right where 80% were needed", "least_change_taken_as_resolved": "1.3 J/m²"}}}, "caution": "Some of these results are doubtful; see the notes after them.", "work_of_adhesion_J_per_m2": 2.06, "work_to_part_J_per_m2": 3.18, "work_to_part_before_sides_relax_J_per_m2": 3.89, "work_to_part_by_PET_MAD_J_per_m2": 3.06, "contact_angle_degrees": 0, "metal_surface_energy_J_per_m2": 1.03, "ceramic_surface_energy_mean_of_both_faces_J_per_m2": 3.65, "first_layer_above_highest_ceramic_atom_angstrom": 1.88, "first_layer_to_nearest_ceramic_atom": {"Al–B": {"least_angstrom": 2.21, "mean_angstrom": 2.49}, "Al–Ta": {"least_angstrom": 2.63, "mean_angstrom": 2.76}}, "in_the_top_angstrom_of_a_cell_of_the_bare_face": "2 B and 2 Ta", "area_angstrom2": 81.4, "film_principal_strains": [0.0021, -0.018], "angle_as_laid_between_film_shortest_in_plane_bond_and_face_shortest_repeat_degrees": 7.7, "k_mesh": [5, 2, 1], "crystals": ["TaB is indexed in Cmcm, with a = 3.272 Å, b = 8.666 Å, c = 3.150 Å, as DFT relaxed it. It started from the Crystallography Open Database's entry 2310099, which PET-MAD relaxed first."], "structure_relaxed_by_PET_MAD": {"cell_angstrom": [[-3.476, 4.393, 0.0], [-11.575, -8.785, 0.0], [0.0, 0.0, 27.363]], "elements": ["B", "B", "B", "B", "Ta", "Ta", "Ta", "Ta", "Ta", "Ta", "Ta", "Ta", "B", "B", "B", "B", "B", "B", "B", "B", "Ta", "Ta", "Ta", "Ta", "Ta", "Ta", "Ta", "Ta", "B", "B", "B", "B", "B", "B", "B", "B", "Ta", "Ta", "Ta", "Ta", "Ta", "Ta", "Ta", "Ta", "B", "B", "B", "B", "B", "B", "B", "B", "Ta", "Ta", "Ta", "Ta", "Ta", "Ta", "Ta", "Ta", "B", "B", "B", "B", "Al", "Al", "Al", "Al", "Al", "Al", "Al", "Al", "Al", "Al", "Al", "Al", "Al", "Al", "Al", "Al", "Al", "Al", "Al", "Al", "Al", "Al", "Al", "Al", "Al", "Al", "Al", "Al", "Al", "Al", "Al", "Al", "Al", "Al", "Al", "Al", "Al", "Al", "Al", "Al", "Al", "Al", "Al", "Al", "Al", "Al", "Al", "Al"], "positions_angstrom": [[-9.2, -0.462, 5.5], [-10.356, -4.854, 5.5], [-3.413, 3.931, 5.5], [-4.569, -0.462, 5.5], [-5.772, -2.515, 5.654], [-10.404, -2.515, 5.654], [-11.56, -6.908, 5.654], [-4.616, 1.878, 5.654], [-8.069, -4.24, 6.122], [-12.701, -4.24, 6.122], [-2.282, 0.153, 6.122], [-6.914, 0.153, 6.122], [-8.163, -1.862, 6.036], [-9.319, -6.254, 6.036], [-2.376, 2.531, 6.036], [-3.531, -1.862, 6.036], [-9.178, -2.756, 7.627], [-10.334, -7.149, 7.627], [-3.39, 1.636, 7.627], [-4.546, -2.756, 7.627], [-9.282, -0.377, 7.821], [-10.438, -4.769, 7.821], [-3.495, 4.016, 7.821], [-4.65, -0.377, 7.821], [-6.927, -2.131, 8.265], [-11.559, -2.131, 8.265], [-12.715, -6.524, 8.265], [-5.771, 2.262, 8.265], [-8.198, -4.145, 8.452], [-12.829, -4.145, 8.452], [-2.41, 0.248, 8.452], [-7.042, 0.248, 8.452], [-8.02, -0.64, 9.837], [-9.171, -5.03, 9.86], [-13.807, -5.032, 9.841], [-3.384, -0.635, 9.855], [-9.281, -2.659, 10.03], [-10.429, -7.052, 10.006], [-3.495, 1.737, 10.032], [-4.643, -2.658, 10.008], [-6.928, -4.411, 10.47], [-11.549, -4.408, 10.448], [-1.145, -0.014, 10.469], [-5.765, -0.014, 10.444], [-7.038, -2.032, 10.637], [-11.651, -2.024, 10.664], [-12.828, -6.42, 10.636], [-5.869, 2.373, 10.662], [-8.025, -2.91, 12.05], [-12.599, -2.913, 11.98], [-2.238, 1.487, 12.064], [-6.817, 1.479, 11.981], [-8.11, -0.54, 12.217], [-9.308, -4.964, 12.281], [-13.888, -4.923, 12.238], [-3.533, -0.568, 12.266], [-5.766, -2.316, 12.612], [-10.382, -2.258, 12.733], [-11.546, -6.723, 12.589], [-4.594, 2.142, 12.721], [-7.049, -4.265, 12.813], [-11.587, -4.313, 12.766], [-1.264, 0.133, 12.816], [-5.821, 0.106, 12.748], [-15.998, -7.0, 15.353], [-17.603, -4.885, 14.85], [-18.566, -7.291, 14.2], [-20.798, -8.651, 14.683], [-20.351, -5.134, 14.775], [-22.868, -6.708, 14.323], [-23.249, -9.505, 14.922], [-24.334, -11.809, 14.201], [-25.126, -7.379, 15.303], [-26.081, -9.786, 14.816], [-15.048, -4.26, 14.745], [-17.062, -2.249, 14.353], [-15.155, -5.541, 17.322], [-16.958, -3.399, 17.045], [-17.912, -6.149, 17.232], [-18.891, -8.671, 16.706], [-19.681, -4.05, 17.375], [-20.692, -6.547, 17.189], [-21.76, -9.041, 17.176], [-23.054, -11.463, 17.39], [-23.413, -6.765, 17.224], [-24.703, -9.248, 17.248], [-25.717, -11.809, 17.08], [-27.494, -9.641, 17.108], [-13.889, -4.714, 19.56], [-15.627, -2.518, 19.56], [-16.687, -5.08, 19.56], [-17.748, -7.643, 19.56], [-18.425, -2.884, 19.56], [-19.486, -5.446, 19.56], [-20.546, -8.009, 19.56], [-21.606, -10.571, 19.56], [-22.284, -5.812, 19.56], [-23.344, -8.375, 19.56], [-24.404, -10.937, 19.56], [-26.142, -8.741, 19.56], [-16.462, -6.666, 21.863], [-18.199, -4.47, 21.863], [-19.26, -7.033, 21.863], [-20.32, -9.595, 21.863], [-20.998, -4.836, 21.863], [-22.058, -7.399, 21.863], [-23.118, -9.961, 21.863], [-24.178, -12.523, 21.863], [-24.856, -7.765, 21.863], [-25.916, -10.327, 21.863], [-15.401, -4.104, 21.863], [-17.139, -1.908, 21.863]]}, "structure_relaxed_by_DFT": {"cell_angstrom": [[-3.476, 4.393, 0.0], [-11.575, -8.785, 0.0], [0.0, 0.0, 27.363]], "elements": ["B", "B", "B", "B", "Ta", "Ta", "Ta", "Ta", "Ta", "Ta", "Ta", "Ta", "B", "B", "B", "B", "B", "B", "B", "B", "Ta", "Ta", "Ta", "Ta", "Ta", "Ta", "Ta", "Ta", "B", "B", "B", "B", "B", "B", "B", "B", "Ta", "Ta", "Ta", "Ta", "Ta", "Ta", "Ta", "Ta", "B", "B", "B", "B", "B", "B", "B", "B", "Ta", "Ta", "Ta", "Ta", "Ta", "Ta", "Ta", "Ta", "B", "B", "B", "B", "Al", "Al", "Al", "Al", "Al", "Al", "Al", "Al", "Al", "Al", "Al", "Al", "Al", "Al", "Al", "Al", "Al", "Al", "Al", "Al", "Al", "Al", "Al", "Al", "Al", "Al", "Al", "Al", "Al", "Al", "Al", "Al", "Al", "Al", "Al", "Al", "Al", "Al", "Al", "Al", "Al", "Al", "Al", "Al", "Al", "Al", "Al", "Al"], "positions_angstrom": [[-9.2, -0.462, 5.5], [-10.356, -4.854, 5.5], [-3.413, 3.931, 5.5], [-4.569, -0.462, 5.5], [-5.772, -2.515, 5.654], [-10.404, -2.515, 5.654], [-11.56, -6.908, 5.654], [-4.616, 1.878, 5.654], [-8.069, -4.24, 6.122], [-12.701, -4.24, 6.122], [-2.282, 0.153, 6.122], [-6.914, 0.153, 6.122], [-8.163, -1.862, 6.036], [-9.319, -6.254, 6.036], [-2.376, 2.531, 6.036], [-3.531, -1.862, 6.036], [-9.178, -2.756, 7.627], [-10.334, -7.149, 7.627], [-3.39, 1.636, 7.627], [-4.546, -2.756, 7.627], [-9.282, -0.377, 7.821], [-10.438, -4.769, 7.821], [-3.495, 4.016, 7.821], [-4.65, -0.377, 7.821], [-6.927, -2.131, 8.265], [-11.559, -2.131, 8.265], [-12.715, -6.524, 8.265], [-5.771, 2.262, 8.265], [-8.198, -4.145, 8.452], [-12.829, -4.145, 8.452], [-2.41, 0.248, 8.452], [-7.042, 0.248, 8.452], [-8.022, -0.637, 9.836], [-9.176, -5.028, 9.86], [-13.805, -5.028, 9.836], [-3.386, -0.633, 9.842], [-9.299, -2.65, 10.03], [-10.45, -7.046, 10.016], [-3.51, 1.747, 10.031], [-4.666, -2.653, 10.012], [-6.938, -4.389, 10.465], [-11.557, -4.39, 10.452], [-1.151, 0.004, 10.466], [-5.772, 0.003, 10.438], [-7.05, -2.01, 10.628], [-11.676, -2.003, 10.654], [-12.843, -6.398, 10.632], [-5.889, 2.39, 10.647], [-8.025, -2.894, 12.056], [-12.607, -2.904, 12.009], [-2.241, 1.503, 12.073], [-6.832, 1.493, 11.993], [-8.118, -0.531, 12.213], [-9.3, -4.937, 12.29], [-13.903, -4.922, 12.231], [-3.528, -0.546, 12.23], [-5.768, -2.288, 12.576], [-10.396, -2.243, 12.645], [-11.548, -6.707, 12.558], [-4.612, 2.134, 12.653], [-7.042, -4.249, 12.816], [-11.587, -4.315, 12.774], [-1.271, 0.14, 12.814], [-5.843, 0.115, 12.732], [-16.072, -6.941, 15.313], [-17.675, -4.795, 14.804], [-18.578, -7.257, 14.217], [-20.782, -8.687, 14.663], [-20.394, -5.077, 14.753], [-22.857, -6.732, 14.342], [-23.211, -9.581, 14.874], [-24.311, -11.926, 14.255], [-25.14, -7.566, 15.162], [-26.087, -9.947, 14.87], [-15.092, -4.304, 14.711], [-17.059, -2.205, 14.4], [-15.178, -5.557, 17.316], [-16.976, -3.425, 17.077], [-17.978, -6.127, 17.19], [-18.974, -8.671, 16.832], [-19.711, -4.014, 17.354], [-20.77, -6.523, 17.196], [-21.815, -8.998, 17.168], [-23.022, -11.477, 17.321], [-23.517, -6.787, 17.202], [-24.696, -9.289, 17.256], [-25.738, -11.813, 17.113], [-27.525, -9.632, 17.153], [-13.909, -4.726, 19.552], [-15.647, -2.53, 19.552], [-16.707, -5.092, 19.552], [-17.767, -7.655, 19.552], [-18.445, -2.896, 19.552], [-19.505, -5.458, 19.552], [-20.565, -8.021, 19.552], [-21.625, -10.583, 19.552], [-22.303, -5.824, 19.552], [-23.363, -8.387, 19.552], [-24.424, -10.949, 19.552], [-26.162, -8.753, 19.552], [-16.481, -6.679, 21.855], [-18.219, -4.482, 21.855], [-19.279, -7.045, 21.855], [-20.339, -9.607, 21.855], [-21.017, -4.848, 21.855], [-22.077, -7.411, 21.855], [-23.137, -9.973, 21.855], [-24.198, -12.535, 21.855], [-24.875, -7.777, 21.855], [-25.936, -10.339, 21.855], [-15.421, -4.116, 21.855], [-17.159, -1.92, 21.855]]}, "work_of_adhesion_is_capped": "The calculated work to part is larger than the metal's own work of cohesion, so the work of adhesion is the latter. The work to part is the interface's, and a margin of under about 0.1 J/m² doesn't settle which would break first.", "notes_on_the_results": {"warnings": ["The first layer's atoms have moved sideways against one another by 0.6 Å in rms, so that layer has turned or rearranged under the rest of the film, and the results are for that structure. In PET-MAD this placing takes 3.06 J/m² to part, against a median of 3.04 for all 16."]}, "run_times": ["search of a film's placings with PET-MAD (112 atoms): 134 s on 16 vCPUs (AMD EPYC).", "r²SCAN+rVV10 relaxation of a slab, 5 runs (48 to 112 atoms): 21 to 304 s each on 16 vCPUs (AMD EPYC)."]}